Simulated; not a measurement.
{"material": "A free film of anatase (I4₁/amd) TiO2 with (101) faces, 6 layers of cations thick, in a 2×1 cell, at its crystal's own lattice, bare, doped with 1 × (2 Nd for Ti and 1 O vacancy) in the cell", "series": ["A free film of anatase (I4₁/amd) TiO2 with (101) faces, 6 layers of cations thick, in a 2×1 cell, at its crystal's own lattice, bare, doped with 1 × (a dopant's neutral group) in the cell. What changes is the dopant.", "A free film of TiO2, 6 layers of cations thick, with 4 in each, at its crystal's own lattice, doped with 1 × (2 Nd for Ti and 1 O vacancy) in the cell. What changes is the phase and its face."], "method": "Plane-wave PAW DFT in VASP 6.6.1, with static nuclei and a 600 eV cutoff, on a neutral periodic film of Ti22Nd2O47 with 14 Å of vacuum and a dipole correction. It was cut from the crystal's r²SCAN+rVV10 structure (indexed on a cell of 3.775, 3.775 and 9.530 Å at 90.0°, 90.0° and 90.0°), with a face of 7.549 × 5.462 Å at 69.8°. The 4f shell of Nd is held in the core. Energies are on a 1×3 k-mesh that is shifted off Γ. Levels are on a 2×2 one with Γ, which can miss a band's edge, and so are HSE06's energies, as differences from r²SCAN+rVV10's. One-shot HSE06 is HSE06's energy and levels on r²SCAN+rVV10's orbitals, without self-consistency. There is no vibrational energy, substrate or electrode. The cell has 24 cation sites, 4 in each layer, so the dopants aren't dilute. At each depth the learned potential PET-MAD, with an electrostatic term of ours, searched their sites and surroundings, from the undoped film's r²SCAN+rVV10 structure. The dopants stay in the named layers of cations, or for an anion beside them, and anything that only balances their charge may lie about a layer further. The middle is only 2 layers under a face's, so it isn't the bulk. It is both central layers, which dopants may share, so the sign of the vacuum's step there can depend on which the search took. r²SCAN+rVV10 relaxed the lowest few, with every atom free and steps from PET-MAD, and the other functionals' values are single points on the lowest that keeps the phase, or failing that the lowest. For the solution energy the undoped film takes up 2 cations of hexagonal Nd2O3 and gives off 2 cations of rutile TiO2. By our own mark, a doped film keeps its phase if the bonds of the half of its cations that lie furthest from the dopants are, as vectors, within 0.16 Å of the undoped film's on average.", "known_errors": ["r²SCAN+rVV10's segregation energies, against 4 estimated from annealed surfaces (Y in ZrO2 and Al2O3, Ca in MgO and Mg in Al2O3): 143% off on average (our mark is 50%), and 3 are too large in size; 4 of 4 have the right sign. This missed our marks. Their trends across dopants, and the solution energies, are unchecked.", "The crystals' ionisation energies in HSE06, one-shot or self-consistent, against 9 from photoemission on oxides and GaN: 7% off on average (our mark is 10%), and 3 are too large in size; the changes between them are 71% off (mark 50%), and 24 of 27 go the right way. This missed our marks.", "A search with twice the effort, from another seed, found a lower form, by over 0.05 eV a cell, in 3 of 35 of the dopants' depths that keep their phase. The largest gain was 1.05 eV a cell, or 70% of their mean solution energy.", "In PBEsol, Quantum ESPRESSO's energies for each area differ from VASP's by 1.1% on average, in 82 of our bare films.", "On average over the 83 of our bare TiO2 films that had both, one-shot HSE06 differs from self-consistent HSE06 by 1.2% in the energy for each area, -0.04 eV (-0.4%) in the ionisation energy and +0.40 eV (+10.1%) in the gap.", "All these functionals put the anatase, brookite and α-PbO₂-type crystals under rutile, but calorimetry has the first two 27 and 7 meV per cation over it (Ranade et al., 2002), so comparisons of TiO2's phases are biased against rutile.", "A dopant's own empty level may be further off. One-shot gaps are wider than self-consistent ones by 10% in TiO2, 32% in CeO2, and within 5% of them in our other compounds that had both.", "A doped film often has several nearly tied forms, and which is lowest can change the vacuum's step by 1 eV, or as much as its whole size."], "doubts": ["Some of these results are doubtful; see the notes after them."], "thickness_at_the_crystal's_density_nm": 2.11, "segregation_energy_eV_per_Nd": {"about": "The film's energy with the dopants there, over that with them in its middle.", "in the top layer": {"r²SCAN+rVV10": -0.263, "r²SCAN": -0.175, "PBEsol": -0.194, "LDA": -0.418, "one-shot HSE06": -0.219, "methods_agree_on_the_sign": "yes"}, "in the second layer": {"r²SCAN+rVV10": -0.162, "r²SCAN": -0.096, "PBEsol": -0.124, "LDA": -0.229, "one-shot HSE06": -0.099, "methods_agree_on_the_sign": "yes"}}, "about_the_edges": "Against the vacuum beside each face. The film's own edges are its last filled and first empty levels, wherever in the film they lie.", "the_undoped_film's_own_edges_eV": {"r²SCAN+rVV10": {"top": {"ionisation_energy": 7.69, "electron_affinity": 5.09}, "bottom": {"ionisation_energy": 7.7, "electron_affinity": 5.1}, "gap": 2.6}, "one-shot HSE06": {"top": {"ionisation_energy": 8.38, "electron_affinity": 4.27}, "bottom": {"ionisation_energy": 8.39, "electron_affinity": 4.28}, "gap": 4.11}}, "about_the_sites": "Coordinations are Hoppe's effective ones, with their weighted bond lengths, and charges are Bader's. A vacancy's place is the undoped film's O site that is left over when the others are paired with the doped film's anions. Those often move so that two or more sites share the vacancy, and another of them, a few Å away, could then as well have been given.", "with_the_dopants": {"in the top layer": {"search": "PET-MAD relaxed 991 starts, of which 0 left the phase, and r²SCAN+rVV10 relaxed 3. Of PET-MAD's starts, 6 came from the forms that like dopants or hosts take. The others ended +0.12 and +0.47 eV from this one.", "r²SCAN+rVV10_change_in_the_bonds_far_from_them_A": 0.02, "that_change_in_each_layer_from_the_top_A": [0.9, 0.29, 0.09, 0.04, 0.02, 0.01], "solution_energy_eV_per_Nd": {"r²SCAN+rVV10": 0.464, "r²SCAN": 0.482, "PBEsol": 0.541, "LDA": 0.544, "one-shot HSE06": 0.549, "methods_agree_on_the_sign": "yes"}, "change_from_the_undoped_film_in_the_top's_vacuum_over_the_bottom's_eV": {"r²SCAN+rVV10": -1.75, "r²SCAN": -1.76, "PBEsol": -1.72, "LDA": -1.72}, "the_film's_own_edges_eV": {"r²SCAN+rVV10": {"top": {"ionisation_energy": 5.93, "electron_affinity": 3.26}, "bottom": {"ionisation_energy": 7.69, "electron_affinity": 5.02}, "gap": 2.67}, "one-shot HSE06": {"top": {"ionisation_energy": 6.63, "electron_affinity": 2.44}, "bottom": {"ionisation_energy": 8.39, "electron_affinity": 4.2}, "gap": 4.19}}, "r²SCAN+rVV10_sites": [{"what": "Nd", "depth_under_the_top_layer_A": 0.46, "coordination": 6.3, "bond_A": 2.382, "bader_charge_e": 2.19}, {"what": "Nd", "depth_under_the_top_layer_A": -0.7, "distances_to_those_before_A": [3.64], "coordination": 4.3, "bond_A": 2.285, "bader_charge_e": 2.18}, {"what": "O vacancy", "depth_under_the_top_layer_A": -1.04, "distances_to_those_before_A": [3.71, 0.4]}]}, "in the second layer": {"search": "PET-MAD relaxed 927 starts, of which 0 left the phase, and r²SCAN+rVV10 relaxed 5. Of PET-MAD's starts, 7 came from the forms that like dopants or hosts take. The others ended +0.10, +0.10, +0.10 and +0.36 eV from this one.", "r²SCAN+rVV10_change_in_the_bonds_far_from_them_A": 0.04, "that_change_in_each_layer_from_the_top_A": [0.15, 1.12, 0.28, 0.08, 0.03, 0.01], "solution_energy_eV_per_Nd": {"r²SCAN+rVV10": 0.564, "r²SCAN": 0.561, "PBEsol": 0.611, "LDA": 0.733, "one-shot HSE06": 0.67, "methods_agree_on_the_sign": "yes"}, "change_from_the_undoped_film_in_the_top's_vacuum_over_the_bottom's_eV": {"r²SCAN+rVV10": -0.25, "r²SCAN": -0.25, "PBEsol": -0.23, "LDA": -0.23}, "the_film's_own_edges_eV": {"r²SCAN+rVV10": {"top": {"ionisation_energy": 7.46, "electron_affinity": 4.68}, "bottom": {"ionisation_energy": 7.71, "electron_affinity": 4.93}, "gap": 2.78}, "one-shot HSE06": {"top": {"ionisation_energy": 8.15, "electron_affinity": 3.86}, "bottom": {"ionisation_energy": 8.39, "electron_affinity": 4.11}, "gap": 4.29}}, "r²SCAN+rVV10_sites": [{"what": "Nd", "depth_under_the_top_layer_A": 4.09, "coordination": 6.0, "bond_A": 2.409, "bader_charge_e": 2.25}, {"what": "Nd", "depth_under_the_top_layer_A": 3.17, "distances_to_those_before_A": [3.98], "coordination": 6.0, "bond_A": 2.368, "bader_charge_e": 2.22}, {"what": "O vacancy", "depth_under_the_top_layer_A": -0.83, "distances_to_those_before_A": [5.47, 5.24]}]}, "in the middle": {"search": "PET-MAD relaxed 1112 starts, of which 47 left the phase, and r²SCAN+rVV10 relaxed 5. Of PET-MAD's starts, 6 came from the forms that like dopants or hosts take. The others ended +0.00, +0.15, +0.23 and +0.27 eV from this one.", "r²SCAN+rVV10_change_in_the_bonds_far_from_them_A": 0.05, "that_change_in_each_layer_from_the_top_A": [0.02, 0.05, 0.24, 1.17, 0.38, 0.07], "solution_energy_eV_per_Nd": {"r²SCAN+rVV10": 0.726, "r²SCAN": 0.657, "PBEsol": 0.735, "LDA": 0.962, "one-shot HSE06": 0.768, "methods_agree_on_the_sign": "yes"}, "change_from_the_undoped_film_in_the_top's_vacuum_over_the_bottom's_eV": {"r²SCAN+rVV10": 0.48, "r²SCAN": 0.47, "PBEsol": 0.4, "LDA": 0.4}, "the_film's_own_edges_eV": {"r²SCAN+rVV10": {"top": {"ionisation_energy": 7.72, "electron_affinity": 5.16}, "bottom": {"ionisation_energy": 7.25, "electron_affinity": 4.69}, "gap": 2.56}, "one-shot HSE06": {"top": {"ionisation_energy": 8.41, "electron_affinity": 4.27}, "bottom": {"ionisation_energy": 7.94, "electron_affinity": 3.8}, "gap": 4.14}}, "r²SCAN+rVV10_sites": [{"what": "Nd", "depth_under_the_top_layer_A": 11.28, "coordination": 6.1, "bond_A": 2.453, "bader_charge_e": 2.24}, {"what": "Nd", "depth_under_the_top_layer_A": 10.07, "distances_to_those_before_A": [3.76], "coordination": 6.7, "bond_A": 2.449, "bader_charge_e": 2.24}, {"what": "O vacancy", "depth_under_the_top_layer_A": 12.02, "distances_to_those_before_A": [2.24, 3.23]}]}}, "r²SCAN+rVV10_structure_with_the_dopants_in_the_top_layer": {"cell_A": [[7.549, 0.0, 0.0], [1.887, 5.125, 0.0], [0.0, 0.0, 34.2]], "fractional_positions": {"O": "0.6364 0.4497 0.7954; 0.4993 0.0459 0.7876; 0.9743 0.1076 0.7710; 0.2612 0.6477 0.7518; 0.8829 0.7247 0.7508; 0.6540 0.2164 0.7223; 0.2521 0.0836 0.7188; 0.1022 0.5822 0.6843; 0.6244 0.6028 0.6780; 0.9668 0.1042 0.6757; 0.4591 0.1620 0.6586; 0.2753 0.8796 0.6394; 0.7796 0.8977 0.6372; 0.1224 0.4252 0.6167; 0.6500 0.4257 0.6146; 0.0427 0.8399 0.5802; 0.5371 0.8403 0.5787; 0.3950 0.4023 0.5564; 0.8954 0.4063 0.5540; 0.7170 0.1194 0.5372; 0.2164 0.1219 0.5372; 0.0761 0.6853 0.5120; 0.5719 0.6865 0.5113; 0.9700 0.1074 0.4775; 0.4697 0.1100 0.4773; 0.8275 0.6760 0.4518; 0.3266 0.6773 0.4513; 0.1492 0.3881 0.4349; 0.6492 0.3890 0.4348; 0.0056 0.9599 0.4088; 0.5063 0.9608 0.4087; 0.9001 0.3860 0.3754; 0.3995 0.3866 0.3752; 0.2564 0.9587 0.3489; 0.7566 0.9587 0.3488; 0.5793 0.6676 0.3327; 0.0792 0.6677 0.3327; 0.9344 0.2467 0.3058; 0.4343 0.2469 0.3057; 0.8249 0.6846 0.2739; 0.3248 0.6850 0.2738; 0.6836 0.2498 0.2457; 0.1835 0.2498 0.2457; 0.0043 0.9667 0.2236; 0.5044 0.9668 0.2236; 0.8574 0.5544 0.2047; 0.3575 0.5543 0.2046", "Nd": "0.1913 0.3104 0.7755; 0.5524 0.7147 0.7416", "Ti": "0.7080 0.1453 0.7746; 0.0488 0.8610 0.7285; 0.1961 0.2227 0.6680; 0.6858 0.2440 0.6656; 0.0491 0.7789 0.6357; 0.5485 0.8078 0.6332; 0.1259 0.4788 0.5597; 0.6285 0.4741 0.5594; 0.9867 0.0436 0.5331; 0.4840 0.0472 0.5322; 0.5594 0.7469 0.4556; 0.0592 0.7484 0.4556; 0.9185 0.3123 0.4313; 0.4178 0.3133 0.4308; 0.4888 0.0295 0.3518; 0.9887 0.0302 0.3518; 0.8492 0.5881 0.3301; 0.3490 0.5883 0.3299; 0.9149 0.3245 0.2461; 0.4149 0.3243 0.2461; 0.7794 0.8667 0.2298; 0.2794 0.8667 0.2297"}}, "notes_on_the_results": {"doubts": ["PET-MAD hasn't shown that the film with the dopants in the second layer returns to its phase with the host's own atoms put back, so its values may include a lasting rearrangement of the host.", "PET-MAD hasn't shown that the film with the dopants in the middle returns to its phase with the host's own atoms put back, so its values may include a lasting rearrangement of the host.", "With the dopants in the second layer, the O vacancy has ended at or partly at the top face, so the values there include its own segregation."]}, "run_times": ["a crystal's r²SCAN+rVV10 relaxation in VASP, with steps from PET-MAD, 3 runs (5 to 6 atoms): 218 to 370 s each on 8 vCPUs (AMD EPYC, Intel Xeon).", "a search of the faces with the learned potential PET-MAD, 4 runs (36 to 72 atoms): 168 to 471 s each on 16 vCPUs (AMD EPYC, Intel Xeon).", "a film's r²SCAN+rVV10 relaxation in VASP, with steps from PET-MAD (36 atoms): 1,035 s on 16 vCPUs (AMD EPYC).", "a film's r²SCAN+rVV10 relaxation in VASP, with steps from PET-MAD, 21 runs (71 to 72 atoms): 783 to 7,677 s each on 32 vCPUs (AMD EPYC, Intel Xeon).", "a search of the dopants' sites with the learned potential PET-MAD, 12 runs (71 atoms): 310 to 1,921 s each on 32 vCPUs (AMD EPYC, Intel Xeon).", "a search of the dopants' sites with the learned potential PET-MAD, 5 runs (71 atoms): 61 to 537 s each on 8 vCPUs (AMD EPYC, Intel Xeon).", "a film's single points in VASP, in r²SCAN+rVV10, r²SCAN, PBEsol and the LDA, with Bader's charges by critic2, 4 runs (71 to 72 atoms): 1,421 to 5,811 s each on 32 vCPUs (AMD EPYC, Intel Xeon).", "a film's one-shot HSE06 single point in VASP, after one in r²SCAN+rVV10, 3 runs (71 atoms): 2,126 to 3,508 s each on 16 vCPUs (AMD EPYC, Intel Xeon).", "a film's one-shot HSE06 single point in VASP, after one in r²SCAN+rVV10 (72 atoms): 1,336 s on 32 vCPUs (AMD EPYC).", "a crystal's single points in VASP, in r²SCAN+rVV10, r²SCAN, PBEsol and the LDA, with Bader's charges by critic2, 3 runs (5 to 12 atoms): 116 to 192 s each on 8 vCPUs (AMD EPYC, Intel Xeon).", "a crystal's one-shot HSE06 single point in VASP, after one in r²SCAN+rVV10, 3 runs (5 to 12 atoms): 54 to 351 s each on 8 vCPUs (AMD EPYC, Intel Xeon)."]}